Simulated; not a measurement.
{"formula": "Zr4InC2Te", "space_group": "P-6m2", "property": "electric field gradients and quadrupole couplings", "method": {"name": "r²SCAN", "program": "dft", "known_error": "In our tests on 74 crystals, 83 quadrupole couplings of various elements lay typically 10% from the measured ones, and within 25% four times in five, though small ones can be far off."}, "notes": ["The gradients are for atoms at rest. Vzz is the tensor's principal value of largest size. A coupling is the size of eQVzz/h, for the isotope's tabulated quadrupole moment Q (Stone, IAEA, INDC(NDS)-0833, 2021). A site's number counts its element's sites in the structure's order.", "Spin–orbit coupling is left out, which can move the gradients at and beside In and Te. In our tests it moved some heavy elements' by next to nothing, and Bi's in Bi₂Se₃ by over half.", "At Zr1, Zr2, C and Te, a coarser mesh of k-points may change the gradient by up to a quarter, or by 0.04 × 10²¹ V/m² where it is small."], "values": {"sites": {"Zr1": {"Vzz_1e21_V_per_m2": 2.98, "asymmetry": 0.0, "isotope": "91Zr", "quadrupole_coupling_size_MHz": 12.7, "highest_NQR_line_MHz": 3.81}, "Zr2": {"Vzz_1e21_V_per_m2": 4.38, "asymmetry": 0.0, "isotope": "91Zr", "quadrupole_coupling_size_MHz": 18.7, "highest_NQR_line_MHz": 5.6}, "In": {"Vzz_1e21_V_per_m2": -27.9, "asymmetry": 0.0, "Vzz_axis": "along c", "isotope": "115In", "quadrupole_coupling_size_MHz": 520, "highest_NQR_line_MHz": 86.7}, "C": {"Vzz_1e21_V_per_m2": 0.17, "asymmetry": 0.0}, "Te": {"Vzz_1e21_V_per_m2": 11.9, "asymmetry": 0.0}}}, "structure": {"cell": {"a": 3.459, "c": 14.153}, "sites": [["Zr", "2g", 0, 0, 0.3467], ["Zr", "2h", "1/3", "2/3", 0.1753], ["In", "1a", 0, 0, 0], ["C", "2i", "2/3", "1/3", 0.2598], ["Te", "1d", "1/3", "2/3", 0.5]], "relaxed_in": "r²SCAN", "starting_structure": "a calculated one from the Open Quantum Materials Database"}, "ground_state": {"method": "r²SCAN", "program": "dft", "energy_above_hull_meV_per_atom": 29, "magnetic_order": "none"}, "notes_on_the_results": {"notes": ["By Löwdin's projections, In's p orbital along the axis of Vzz holds 1.08 electrons, and the two across it 0.62 each on average. These counts move charge from anions to cations, so they compare only between sites with like neighbours, and to about 0.03 electron. In our tests such counts followed large changes of a gradient, but not always those of about 10%."]}, "run_times": {"this_property": ["r²SCAN single point with electric field gradients (8 atoms, 3,456 k-points): 16 s on 16 vCPUs (AMD EPYC).", "r²SCAN single point with electric field gradients (8 atoms, 1,620 k-points): 23 s on 4 vCPUs (AMD EPYC).", "r²SCAN single point (8 atoms, 784 k-points): 22 s on 4 vCPUs (AMD EPYC).", "Together these used 7.3 vCPU-minutes."]}}